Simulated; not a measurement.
{"material": "amorphous As₄₀Ge₂₀Se₄₀", "nominal_atomic_percent": {"As": 40.0, "Ge": 20.0, "Se": 40.0}, "how_its_cells_were_made": "A learned potential (a NEP) cooled 6 melts of about 100 atoms (starting temperature 1200 K) at 0.7 K/ps, under 0.3 GPa, and another, PET-MAD, annealed them. VASP, in r²SCAN+rVV10 without spin, then relaxed each glass's atoms and volume at 0 K. The melts were cooled under a load, which was chosen to bring six trial glasses near their measured densities. So fast a quench leaves more disorder than a real glass has, and the composition may really crystallise or unmix.", "cell": "Number 2 of 6. One cell's values scatter about the glass's.", "atoms_in_the_cell": {"As": 40, "Ge": 20, "Se": 40}, "structure": {"method": "A learned potential's quench, last relaxed in r²SCAN+rVV10 by our DFT code.", "cubic_cell_side_angstrom": 14.134, "positions_angstrom": {"As": [[8.33, 6.82, 9.43], [1.91, 11.11, 9.69], [14.11, 3.9, 8.81], [9.13, 13.73, 12.27], [13.2, 1.33, 13.97], [4.2, 1.22, 5.59], [3.74, 1.86, 7.92], [5.43, 11.29, 6.74], [8.36, 8.11, 11.59], [9.19, 9.75, 3.12], [9.43, 14.12, 7.6], [0.38, 3.14, 11.15], [13.03, 4.86, 12.19], [4.16, 11.73, 4.64], [0.45, 1.9, 5.36], [10.67, 7.29, 11.93], [6.0, 7.0, 8.59], [5.32, 8.96, 9.95], [9.6, 3.56, 12.76], [1.85, 12.38, 7.57], [4.69, 5.16, 9.65], [13.97, 11.01, 2.99], [12.02, 10.37, 1.56], [5.36, 3.72, 7.72], [7.28, 9.8, 4.73], [10.79, 4.95, 11.07], [4.71, 8.44, 2.89], [11.88, 9.27, 5.32], [4.44, 8.99, 6.6], [9.37, 11.99, 8.82], [1.75, 9.99, 13.14], [4.36, 2.99, 2.13], [13.31, 0.91, 11.51], [0.09, 8.17, 12.71], [4.25, 4.69, 0.32], [6.61, 4.46, 11.05], [11.54, 12.87, 7.94], [6.66, 7.46, 4.07], [10.28, 1.61, 11.38], [3.13, 9.46, 4.58]], "Ge": [[3.16, 9.16, 8.71], [3.72, 3.43, 4.58], [8.96, 1.71, 9.3], [8.9, 13.24, 2.73], [1.7, 7.36, 1.55], [1.34, 2.2, 7.63], [2.26, 1.32, 1.87], [7.31, 13.12, 10.57], [11.87, 3.41, 13.84], [10.28, 2.59, 2.84], [6.55, 6.58, 12.35], [4.84, 0.09, 13.18], [10.68, 3.73, 6.67], [12.77, 8.24, 0.63], [10.87, 7.64, 6.91], [0.34, 11.98, 13.61], [13.98, 8.46, 8.42], [6.68, 2.14, 1.95], [5.29, 3.26, 12.71], [11.39, 11.74, 5.76]], "Se": [[11.97, 4.02, 2.06], [8.64, 3.66, 7.86], [10.46, 0.52, 1.66], [0.8, 12.77, 1.71], [8.24, 7.69, 2.23], [0.72, 0.11, 8.65], [8.84, 8.53, 7.77], [8.28, 3.82, 2.35], [13.7, 7.08, 2.51], [3.31, 6.42, 2.97], [8.61, 11.33, 1.33], [6.85, 1.6, 13.68], [4.16, 12.67, 8.25], [4.59, 7.9, 11.97], [6.21, 6.07, 0.55], [6.68, 1.24, 9.78], [1.39, 3.82, 4.25], [1.8, 7.22, 8.94], [1.06, 13.45, 11.91], [14.12, 9.07, 6.12], [6.8, 0.17, 3.21], [10.74, 7.03, 0.18], [4.63, 5.17, 5.9], [12.86, 12.79, 4.26], [2.12, 0.23, 4.95], [12.2, 6.94, 8.75], [3.75, 1.7, 11.81], [1.02, 2.67, 0.11], [5.53, 12.32, 12.09], [1.61, 6.49, 13.48], [10.53, 12.28, 10.96], [3.71, 13.59, 0.93], [10.82, 5.75, 5.41], [12.14, 2.67, 8.27], [9.14, 12.31, 4.93], [13.76, 10.3, 9.88], [2.18, 9.69, 1.35], [6.0, 11.18, 3.21], [10.78, 1.95, 5.06], [12.11, 11.66, 13.69]]}}, "density": {"method": "The volume that VASP's r²SCAN+rVV10 gave after the learned potential's quench.", "known_error": "It was about 4% under the measured density in 32 chalcogenide glasses and films.", "g_per_cm3": 4.47}, "thermal_conductivity": {"method": "Calculated by the harmonic theory of Allen and Feldman, in r²SCAN+rVV10 without spin, by our plane-wave PAW DFT code. That relaxed the cell's atoms again at its volume, to 0.003 eV/Å, and found its force constants by perturbation theory, at 300 eV and Γ. They were interpolated to 4×4×4 wavevectors, with the long-ranged forces of the Born charges. A mode's diffusivity sums its couplings to the others by the heat flux, and we gave that sum's delta function a Gaussian's standard deviation of 0.44 meV, which is four spacings of the lower half of the modes. The modes have Bose–Einstein statistics, and the structure is frozen at every temperature. Anharmonicity, the long free paths of sound waves, any electrons' heat and a film's interfaces are left out.", "known_error": "It usually reads low, and it failed its check on changes. For about 35 chalcogenide glasses and films at room temperature, it gave a median of about 0.75 of the measured value, and 0.6 to 1.15 for eight in ten. Most bulk selenides read about 0.7, as did Ge₂Sb₂Te₅, the best-measured film, while one laboratory's films and two Te-rich glasses mostly read high. It followed the changes among bulk Ge–Ga–Se glasses, but among like tellurides it did worse than assuming none. Other temperatures are unchecked, and many such glasses soften or crystallise below 600 K.", "at_300_k_w_per_m_k": 0.157, "along_x_y_and_z_at_300_k_w_per_m_k": [0.16, 0.146, 0.166], "by_temperature_w_per_m_k": {"100 K": 0.14, "150 K": 0.15, "200 K": 0.154, "250 K": 0.156, "300 K": 0.157, "400 K": 0.159, "500 K": 0.159, "600 K": 0.16}}, "dielectric_response": {"method": "Perturbation theory in r²SCAN+rVV10 by our DFT code, on one shifted k-point, with the ions' part from the harmonic modes at Γ. One soft mode can dominate that part in a cell.", "known_error": "These weren't checked against measurements, and defect levels in a quenched cell's gap can inflate them. In 99 chalcogenide cells the electronic constant was a median 6% above that of a method in VASP, and the static one 9%. In this cell, the program warned that the k-points may be too few for this response.", "electronic_dielectric_constant": 9.36, "static_dielectric_constant": 12.0, "mean_born_charges_e": {"As": 0.31, "Ge": 2.18, "Se": -1.4}}, "run_times": ["r²SCAN+rVV10 relaxation, perturbation theory with a field and Allen–Feldman sums in our DFT code (100 atoms): 880 s on 16 vCPUs (AMD EPYC)."]}